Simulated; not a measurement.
{"formula": "Ba3Bi2TeO9", "space_group": "P-3c1", "property": "the gap and the moments in a hybrid functional", "method": {"name": "a hybrid functional, starting from the crystal as relaxed in r²SCAN", "program": "dft", "settings": {"hybrid": "B3LYP"}, "run_in": "B3LYP", "as_run": ["The DFT code calculated the crystal as relaxed in r²SCAN, with no atom moved, in B3LYP, which has 20% exact exchange at every range, with parameters fitted to molecules."], "in_general": "Bands and any moments are made self-consistent in the hybrid from the ground state's magnetic order, with atoms held and without spin–orbit coupling. The less a crystal screens, the more exact exchange it needs. In our tests against 125 nonmagnetic solids' measured gaps, HSE06 was mostly nearer where PBE0 gave under 5 eV, which averaged 0.5 too wide. PBE0 was nearer above. Beyond 6.5 eV both fell short. The DFT code gives the levels and the moments, and our own scripts find the band edges among them.", "caveats": ["Spin–orbit coupling, which is left out, may narrow this gap. In our tests on 266 insulators with bismuth, pooled over methods from PBE and r²SCAN to hybrids and G₀W₀, it took 0.45 eV off the gap in the median, and up to 1.7."]}, "notes": ["The DFT code calculated the crystal as relaxed in r²SCAN, with no atom moved, in B3LYP, which has 20% exact exchange at every range, with parameters fitted to molecules."], "structure": {"cell": {"a": 6.212, "c": 14.819}, "sites": [["Ba", "2a", 0, 0, 0.25], ["Ba", "4d", "1/3", "2/3", 0.081], ["Bi", "4d", "1/3", "2/3", 0.3324], ["Te", "2b", 0, 0, 0], ["O", "6f", 0.4459, 0, 0.25], ["O", "12g", 0.0759, 0.2857, 0.9248]], "relaxed_in": "r²SCAN", "starting_structure": "a measured one from the Crystallography Open Database"}, "values": {"band_gap_by_B3LYP_in_eV": 3.62}, "notes_on_the_results": {"notes": ["Band gap (B3LYP): 3.62 eV, indirect, from a point near k = (0.01, 0.25, 0.11) to Γ. At their nearest, the two edges' k-points lie 0.30 Å⁻¹ apart. The least direct gap is 3.74 eV, at a point near k = (0, 0.28, 0.23). Spin–orbit coupling, which is left out, may narrow this gap. In our tests on 266 insulators with bismuth, pooled over methods from PBE and r²SCAN to hybrids and G₀W₀, it took 0.45 eV off the gap in the median, and up to 1.7. r²SCAN's own gap is 2.61 eV, and its least direct gap is 2.74 eV. Here k is in the reciprocal axes of the conventional cell."]}, "run_times": {"this_calculation": ["B3LYP single point with band energies (30 atoms, 36 k-points, bands at 6 k-points): 1.9 min on 16 vCPUs (AMD EPYC)."]}}